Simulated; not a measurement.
{"material": "amorphous Hf₀.₉Er₀.₁O₁.₉₅ on GaN", "family": "amorphous insulators on GaN and silicon carbide", "design": {"channel": "GaN", "host": "Hf", "guest": "Er", "share": 0.1, "nitrogen": 0}, "what": "one periodic stack of amorphous Hf₀.₉Er₀.₁O₁.₉₅ and GaN(0001), with two interfaces", "formula": "Er4Ga120Hf32H18N120O79", "method": "Quenched from the melt with the learned potential PET-MAD, and partly relaxed in r²SCAN (our DFT code) with the channel's inner planes held. The barriers use this stack's line-up, HSE06 edges for the channel, and dielectric-dependent PBE0 edges for the vibrating glass. The channel is two mirrored halves, whose backs are capped with hydrogen and face each other across a gap.", "check_against_measurements": {"summary": "Barriers for holes were compared with 18 photoemission values from three groups, mostly of simple oxides on GaN. A change of insulator within one group's values was 0.63 eV off, against 1.03 eV for predicting no change, but among the metal oxides alone it was hardly better than predicting no change. Barriers for electrons failed the same check (1.6 eV off, no better than no change), and oxynitrides, the interface's own dipole and the other properties are unchecked.", "properties": {"barrier for holes": {"bar": "missed, with an error in a change of 0.63 eV, where 0.5 was allowed and predicting no change gives 1.03", "least_change_taken_as_resolved": "0.65 eV"}}, "failed": {"barrier for electrons": "an error in a change of 1.63 eV, against a bar of 0.50 and 1.60 for predicting no change"}}, "known_limit": "Against 12 measured cases on GaN and SiC, ten of this method's conduction edges were within about 0.8 eV, as often high as low. MgO's was about 3 eV too low, and that of an oxide of Al and Ti 1.5 eV too high. So a change in the barrier for electrons between insulators was no better than predicting none. Where our DFT code holds a lanthanide's 4f shell in the core, it uses pslibrary's PAW files with an added f projector. That projector was set by agreement with VASP, so a repeat in VASP isn't wholly independent.", "caveats": ["The learned potential treated Er as Y. DFT has Er with its 4f shell in the core, so the edges leave out any 4f levels.", "By our own rule, a cell is partly crystallised if its cations' strongest Bragg peak is over half a perfect crystal's. Glassy ones have 0.15 to 0.4 of it, and some lie between.", "The hybrid's gaps of these glasses can miss those of real films by about 2 eV either way. Silica's is 9.9 eV against a measured 8.9 (Afanas'ev and Stesmans, 2000), and MgO's barriers on GaN are 2.3 eV for holes and 0.1 for electrons, against a measured 1.2 and 2.8 (Supardan and colleagues, 2019)."], "against_photoemission": "This very pair wasn't compared. In the check's HfO₂ on GaN, the barrier for holes is 0.31 eV above the median of 2 series of measurements (whose values span 1.3 eV). This design may miss by another amount.", "quench_ps": 13.8, "partly_crystallised": false, "strongest_bragg_peak_of_the_cations": 0.28, "barriers_ev": {"electrons": 2.198, "holes": 0.735}, "r2scan_gap_at_one_k_point_ev": 2.05, "largest_force_left_ev_angstrom": 0.046, "structure_from_learned_potential": {"lattice_angstrom": [[9.567, 5.524, 0.0], [-9.567, 5.524, 0.0], [0.0, 0.0, 45.309]], "sites_fractional": [["Ga", 0.0031, 0.5029, 0.618], ["Ga", 0.1672, 0.8359, 0.6192], ["Ga", 0.9999, 0.0009, 0.6191], ["Ga", 0.1701, 0.3337, 0.619], ["Ga", 0.337, 0.6673, 0.6208], ["Ga", 0.3369, 0.1664, 0.6182], ["Ga", 0.499, 0.4993, 0.6182], ["Ga", 0.6666, 0.8338, 0.6215], ["Ga", 0.5012, 1.0, 0.6173], ["Ga", 0.6688, 0.3341, 0.6171], ["Ga", 0.8332, 0.6673, 0.6179], ["Ga", 0.8327, 0.1648, 0.6196], ["N", 0.1714, 0.6686, 0.6056], ["N", 0.3337, 0.9986, 0.6043], ["N", 0.1674, 0.1668, 0.6048], ["N", 0.3333, 0.5006, 0.605], ["N", 0.5014, 0.8314, 0.6051], ["N", 0.5016, 0.3346, 0.6041], ["N", 0.6661, 0.6683, 0.6055], ["N", 0.832, 0.999, 0.6055], ["N", 0.6698, 0.1677, 0.6044], ["N", 0.8367, 0.5017, 0.6041], ["N", 0.999, 0.835, 0.6047], ["N", 0.0011, 0.3333, 0.6058], ["Ga", 0.1682, 0.6673, 0.5623], ["Ga", 0.3331, 0.9996, 0.5616], ["Ga", 0.1665, 0.1666, 0.5619], ["Ga", 0.3332, 0.5004, 0.562], ["Ga", 0.5003, 0.8323, 0.5622], ["Ga", 0.4999, 0.3335, 0.5615], ["Ga", 0.6666, 0.6676, 0.5622], ["Ga", 0.8327, 0.9994, 0.5623], ["Ga", 0.6674, 0.1667, 0.5616], ["Ga", 0.8339, 0.5003, 0.5614], ["Ga", 0.0001, 0.8339, 0.5619], ["Ga", 0.0, 0.333, 0.5622], ["N", 0.0, 0.5, 0.5478], ["N", 0.1667, 0.8333, 0.5478], ["N", 0.0, 0.0, 0.5478], ["N", 0.1667, 0.3333, 0.5478], ["N", 0.3333, 0.6667, 0.5478], ["N", 0.3333, 0.1667, 0.5478], ["N", 0.5, 0.5, 0.5478], ["N", 0.6667, 0.8333, 0.5478], ["N", 0.5, 0.0, 0.5478], ["N", 0.6667, 0.3333, 0.5478], ["N", 0.8333, 0.6667, 0.5478], ["N", 0.8333, 0.1667, 0.5478], ["Ga", 0.0, 0.5, 0.5046], ["Ga", 0.1667, 0.8333, 0.5046], ["Ga", 0.0, 0.0, 0.5046], ["Ga", 0.1667, 0.3333, 0.5046], ["Ga", 0.3333, 0.6667, 0.5046], ["Ga", 0.3333, 0.1667, 0.5046], ["Ga", 0.5, 0.5, 0.5046], ["Ga", 0.6667, 0.8333, 0.5046], ["Ga", 0.5, 0.0, 0.5046], ["Ga", 0.6667, 0.3333, 0.5046], ["Ga", 0.8333, 0.6667, 0.5046], ["Ga", 0.8333, 0.1667, 0.5046], ["N", 0.1667, 0.6667, 0.4905], ["N", 0.3333, 1.0, 0.4905], ["N", 0.1667, 0.1667, 0.4905], ["N", 0.3333, 0.5, 0.4905], ["N", 0.5, 0.8333, 0.4905], ["N", 0.5, 0.3333, 0.4905], ["N", 0.6667, 0.6667, 0.4905], ["N", 0.8333, 1.0, 0.4905], ["N", 0.6667, 0.1667, 0.4905], ["N", 0.8333, 0.5, 0.4905], ["N", 0.0, 0.8333, 0.4905], ["N", 1.0, 0.3333, 0.4905], ["Ga", 0.1667, 0.6667, 0.4473], ["Ga", 0.3333, 1.0, 0.4473], ["Ga", 0.1667, 0.1667, 0.4473], ["Ga", 0.3333, 0.5, 0.4473], ["Ga", 0.5, 0.8333, 0.4473], ["Ga", 0.5, 0.3333, 0.4473], ["Ga", 0.6667, 0.6667, 0.4473], ["Ga", 0.8333, 1.0, 0.4473], ["Ga", 0.6667, 0.1667, 0.4473], ["Ga", 0.8333, 0.5, 0.4473], ["Ga", 0.0, 0.8333, 0.4473], ["Ga", 1.0, 0.3333, 0.4473], ["N", 0.0, 0.5, 0.4332], ["N", 0.1667, 0.8333, 0.4332], ["N", 0.0, 0.0, 0.4332], ["N", 0.1667, 0.3333, 0.4332], ["N", 0.3333, 0.6667, 0.4332], ["N", 0.3333, 0.1667, 0.4332], ["N", 0.5, 0.5, 0.4332], ["N", 0.6667, 0.8333, 0.4332], ["N", 0.5, 0.0, 0.4332], ["N", 0.6667, 0.3333, 0.4332], ["N", 0.8333, 0.6667, 0.4332], ["N", 0.8333, 0.1667, 0.4332], ["Ga", 0.0, 0.5, 0.39], ["Ga", 0.1667, 0.8333, 0.39], ["Ga", 0.0, 0.0, 0.39], ["Ga", 0.1667, 0.3333, 0.39], ["Ga", 0.3333, 0.6667, 0.39], ["Ga", 0.3333, 0.1667, 0.39], ["Ga", 0.5, 0.5, 0.39], ["Ga", 0.6667, 0.8333, 0.39], ["Ga", 0.5, 0.0, 0.39], ["Ga", 0.6667, 0.3333, 0.39], ["Ga", 0.8333, 0.6667, 0.39], ["Ga", 0.8333, 0.1667, 0.39], ["N", 0.1667, 0.6667, 0.3758], ["N", 0.3333, 1.0, 0.3758], ["N", 0.1667, 0.1667, 0.3758], ["N", 0.3333, 0.5, 0.3758], ["N", 0.5, 0.8333, 0.3758], ["N", 0.5, 0.3333, 0.3758], ["N", 0.6667, 0.6667, 0.3758], ["N", 0.8333, 1.0, 0.3758], ["N", 0.6667, 0.1667, 0.3758], ["N", 0.8333, 0.5, 0.3758], ["N", 0.0, 0.8333, 0.3758], ["N", 1.0, 0.3333, 0.3758], ["H", 0.3333, 1.0, 0.3533], ["H", 0.1667, 0.1667, 0.3533], ["H", 0.3333, 0.5, 0.3533], ["H", 0.5, 0.8333, 0.3533], ["H", 0.6667, 0.6667, 0.3533], ["H", 0.6667, 0.1667, 0.3533], ["H", 0.8333, 0.5, 0.3533], ["H", 0.0, 0.8333, 0.3533], ["H", 1.0, 0.3333, 0.3533], ["Ga", 0.0005, 0.5006, 0.9993], ["Ga", 0.1696, 0.8472, 0.0022], ["Ga", 0.0092, 0.9985, 0.0034], ["Ga", 0.1657, 0.34, 0.0018], ["Ga", 0.3351, 0.6706, 0.999], ["Ga", 0.32, 0.1496, 0.0013], ["Ga", 0.4955, 0.4996, 0.0009], ["Ga", 0.6697, 0.8323, 0.0001], ["Ga", 0.5084, 0.0038, 0.0003], ["Ga", 0.6725, 0.336, 0.9986], ["Ga", 0.8321, 0.6646, 0.0002], ["Ga", 0.8364, 0.1672, 0.0002], ["N", 0.166, 0.6733, 0.0124], ["N", 0.3425, 0.0004, 0.0163], ["N", 0.1673, 0.1717, 0.0145], ["N", 0.3323, 0.5034, 0.0154], ["N", 0.5039, 0.835, 0.0137], ["N", 0.494, 0.3258, 0.011], ["N", 0.6666, 0.6637, 0.0146], ["N", 0.8398, 0.0003, 0.0137], ["N", 0.6729, 0.1712, 0.0145], ["N", 0.8344, 0.5012, 0.0141], ["N", 0.9951, 0.8281, 0.0157], ["N", 0.9984, 0.3355, 0.0151], ["Ga", 0.1666, 0.6669, 0.0566], ["Ga", 0.3353, 0.0001, 0.0586], ["Ga", 0.1671, 0.1681, 0.0582], ["Ga", 0.3335, 0.501, 0.0578], ["Ga", 0.5002, 0.8333, 0.0569], ["Ga", 0.4999, 0.3324, 0.0564], ["Ga", 0.667, 0.6666, 0.0574], ["Ga", 0.8335, 0.0002, 0.0573], ["Ga", 0.6676, 0.1676, 0.0572], ["Ga", 0.8336, 0.5, 0.0571], ["Ga", 0.9987, 0.8317, 0.0586], ["Ga", 0.9993, 0.3336, 0.0577], ["N", 0.0, 0.5, 0.0714], ["N", 0.1667, 0.8333, 0.0714], ["N", 0.0, 0.0, 0.0714], ["N", 0.1667, 0.3333, 0.0714], ["N", 0.3333, 0.6667, 0.0714], ["N", 0.3333, 0.1667, 0.0714], ["N", 0.5, 0.5, 0.0714], ["N", 0.6667, 0.8333, 0.0714], ["N", 0.5, 0.0, 0.0714], ["N", 0.6667, 0.3333, 0.0714], ["N", 0.8333, 0.6667, 0.0714], ["N", 0.8333, 0.1667, 0.0714], ["Ga", 0.0, 0.5, 0.1146], ["Ga", 0.1667, 0.8333, 0.1146], ["Ga", 0.0, 0.0, 0.1146], ["Ga", 0.1667, 0.3333, 0.1146], ["Ga", 0.3333, 0.6667, 0.1146], ["Ga", 0.3333, 0.1667, 0.1146], ["Ga", 0.5, 0.5, 0.1146], ["Ga", 0.6667, 0.8333, 0.1146], ["Ga", 0.5, 0.0, 0.1146], ["Ga", 0.6667, 0.3333, 0.1146], ["Ga", 0.8333, 0.6667, 0.1146], ["Ga", 0.8333, 0.1667, 0.1146], ["N", 0.1667, 0.6667, 0.1288], ["N", 0.3333, 1.0, 0.1288], ["N", 0.1667, 0.1667, 0.1288], ["N", 0.3333, 0.5, 0.1288], ["N", 0.5, 0.8333, 0.1288], ["N", 0.5, 0.3333, 0.1288], ["N", 0.6667, 0.6667, 0.1288], ["N", 0.8333, 1.0, 0.1288], ["N", 0.6667, 0.1667, 0.1288], ["N", 0.8333, 0.5, 0.1288], ["N", 0.0, 0.8333, 0.1288], ["N", 1.0, 0.3333, 0.1288], ["Ga", 0.1667, 0.6667, 0.172], ["Ga", 0.3333, 1.0, 0.172], ["Ga", 0.1667, 0.1667, 0.172], ["Ga", 0.3333, 0.5, 0.172], ["Ga", 0.5, 0.8333, 0.172], ["Ga", 0.5, 0.3333, 0.172], ["Ga", 0.6667, 0.6667, 0.172], ["Ga", 0.8333, 1.0, 0.172], ["Ga", 0.6667, 0.1667, 0.172], ["Ga", 0.8333, 0.5, 0.172], ["Ga", 0.0, 0.8333, 0.172], ["Ga", 1.0, 0.3333, 0.172], ["N", 0.0, 0.5, 0.1861], ["N", 0.1667, 0.8333, 0.1861], ["N", 0.0, 0.0, 0.1861], ["N", 0.1667, 0.3333, 0.1861], ["N", 0.3333, 0.6667, 0.1861], ["N", 0.3333, 0.1667, 0.1861], ["N", 0.5, 0.5, 0.1861], ["N", 0.6667, 0.8333, 0.1861], ["N", 0.5, 0.0, 0.1861], ["N", 0.6667, 0.3333, 0.1861], ["N", 0.8333, 0.6667, 0.1861], ["N", 0.8333, 0.1667, 0.1861], ["Ga", 0.0, 0.5, 0.2293], ["Ga", 0.1667, 0.8333, 0.2293], ["Ga", 0.0, 0.0, 0.2293], ["Ga", 0.1667, 0.3333, 0.2293], ["Ga", 0.3333, 0.6667, 0.2293], ["Ga", 0.3333, 0.1667, 0.2293], ["Ga", 0.5, 0.5, 0.2293], ["Ga", 0.6667, 0.8333, 0.2293], ["Ga", 0.5, 0.0, 0.2293], ["Ga", 0.6667, 0.3333, 0.2293], ["Ga", 0.8333, 0.6667, 0.2293], ["Ga", 0.8333, 0.1667, 0.2293], ["N", 0.1667, 0.6667, 0.2434], ["N", 0.3333, 1.0, 0.2434], ["N", 0.1667, 0.1667, 0.2434], ["N", 0.3333, 0.5, 0.2434], ["N", 0.5, 0.8333, 0.2434], ["N", 0.5, 0.3333, 0.2434], ["N", 0.6667, 0.6667, 0.2434], ["N", 0.8333, 1.0, 0.2434], ["N", 0.6667, 0.1667, 0.2434], ["N", 0.8333, 0.5, 0.2434], ["N", 0.0, 0.8333, 0.2434], ["N", 1.0, 0.3333, 0.2434], ["H", 0.3333, 1.0, 0.2659], ["H", 0.1667, 0.1667, 0.2659], ["H", 0.3333, 0.5, 0.2659], ["H", 0.5, 0.8333, 0.2659], ["H", 0.6667, 0.6667, 0.2659], ["H", 0.6667, 0.1667, 0.2659], ["H", 0.8333, 0.5, 0.2659], ["H", 0.0, 0.8333, 0.2659], ["H", 1.0, 0.3333, 0.2659], ["O", 0.6847, 0.8037, 0.9045], ["O", 0.4913, 0.536, 0.9616], ["O", 0.1659, 0.4572, 0.7104], ["Hf", 0.0491, 0.957, 0.75], ["Er", 0.7799, 0.2974, 0.864], ["Hf", 0.871, 0.5368, 0.9295], ["O", 0.5846, 0.3208, 0.7135], ["O", 0.0502, 0.1227, 0.7672], ["Hf", 0.9433, 0.1579, 0.8028], ["O", 0.0075, 0.506, 0.6603], ["O", 0.7581, 0.9956, 0.7956], ["O", 0.1426, 0.3478, 0.7973], ["Hf", 0.1355, 0.7096, 0.7599], ["Hf", 0.5659, 0.6254, 0.8153], ["O", 0.4208, 0.4281, 0.8053], ["O", 0.335, 0.0681, 0.8463], ["O", 0.6662, 0.3365, 0.6576], ["Hf", 0.5822, 0.9324, 0.8157], ["O", 0.1735, 0.5449, 0.7657], ["O", 0.3209, 0.6612, 0.9592], ["O", 0.5248, 0.0384, 0.9608], ["O", 0.508, 0.8972, 0.8936], ["O", 0.8208, 0.6417, 0.6586], ["O", 0.9356, 0.2995, 0.7671], ["Hf", 0.46, 0.0429, 0.8736], ["O", 0.8436, 0.1698, 0.6613], ["O", 0.8943, 0.1505, 0.9013], ["Er", 0.6901, 0.9932, 0.9253], ["Hf", 0.365, 0.5141, 0.6909], ["Hf", 0.7789, 0.3656, 0.7498], ["O", 0.7318, 0.616, 0.8261], ["O", 0.0071, 0.1811, 0.7091], ["O", 0.5636, 0.5518, 0.7142], ["O", 0.0389, 0.8562, 0.8276], ["O", 0.6879, 0.8354, 0.9601], ["O", 0.843, 0.1593, 0.9596], ["Hf", 0.311, 0.5113, 0.9352], ["Hf", 0.9957, 0.664, 0.6814], ["Hf", 0.0768, 0.1662, 0.8844], ["O", 0.3208, 0.3187, 0.7076], ["O", 0.3719, 0.1745, 0.7582], ["O", 0.5745, 0.2871, 0.8689], ["Hf", 0.1396, 0.6283, 0.8738], ["O", 0.1506, 0.0163, 0.7138], ["Er", 0.1526, 0.9123, 0.9251], ["O", 0.4418, 0.694, 0.716], ["O", 0.8918, 0.287, 0.8241], ["O", 0.2893, 0.2821, 0.8705], ["O", 0.274, 0.8167, 0.8584], ["O", 0.6646, 0.4669, 0.762], ["O", 0.4972, 0.4974, 0.6594], ["O", 0.1738, 0.9864, 0.9729], ["Hf", 0.4914, 0.393, 0.8861], ["O", 0.6733, 0.85, 0.6629], ["O", 0.0484, 0.6921, 0.9088], ["O", 0.0876, 0.7206, 0.7196], ["Hf", 0.4264, 0.0282, 0.755], ["O", 0.0587, 0.0063, 0.9042], ["O", 0.8172, 0.58, 0.7121], ["O", 0.3342, 0.4483, 0.7528], ["O", 0.3646, 0.6688, 0.6618], ["O", 0.2876, 0.6219, 0.8986], ["Hf", 1.0, 0.3394, 0.6836], ["O", 0.6254, 0.0768, 0.8469], ["Hf", 0.6631, 0.6648, 0.9358], ["Hf", 0.0478, 0.4704, 0.8065], ["Hf", 0.2384, 0.91, 0.8203], ["Hf", 0.5349, 0.1915, 0.9351], ["O", 0.4438, 0.7232, 0.802], ["O", 0.3625, 0.0341, 0.9121], ["O", 0.4382, 0.2997, 0.9241], ["O", 0.9221, 0.4166, 0.9027], ["Hf", 0.98, 0.3117, 0.933], ["Hf", 0.9187, 0.6668, 0.8137], ["O", 0.4529, 0.5394, 0.8548], ["O", 0.6117, 0.8027, 0.8435], ["O", 0.1763, 0.3394, 0.6607], ["O", 0.1554, 0.3554, 0.9618], ["Hf", 0.7428, 0.6677, 0.7427], ["O", 0.1498, 0.3478, 0.9087], ["O", 0.1325, 0.8167, 0.6585], ["O", 0.9804, 0.4775, 0.9586], ["O", 0.3414, 0.8039, 0.7546], ["O", 0.6806, 0.9995, 0.707], ["O", 0.4821, 0.5618, 0.9092], ["O", 0.5167, 0.9989, 0.6571], ["O", 0.4354, 0.9745, 0.799], ["Hf", 0.4632, 0.3637, 0.7445], ["O", 0.9215, 0.5224, 0.7797], ["O", 0.4442, 0.9859, 0.7122], ["O", 0.1941, 0.9182, 0.7718], ["O", 0.9521, 0.5395, 0.8445], ["O", 0.1371, 0.6959, 0.8066], ["Hf", 0.2675, 0.3785, 0.834], ["O", 0.9977, 0.0197, 0.6601], ["Hf", 0.1874, 0.1537, 0.6828], ["Hf", 0.4966, 0.8578, 0.6875], ["Hf", 0.5034, 0.7239, 0.8811], ["O", 0.3292, 0.1578, 0.6579], ["O", 0.1762, 0.5005, 0.8439], ["Hf", 0.397, 0.6549, 0.7602], ["O", 0.8573, 0.8691, 0.7234], ["O", 0.7088, 0.5354, 0.9085], ["O", 0.0554, 0.1699, 0.8401], ["O", 0.8409, 0.6731, 0.9582], ["O", 0.5999, 0.677, 0.7691], ["O", 0.8521, 0.3389, 0.7106], ["O", 0.9185, 0.7567, 0.7697], ["Er", 0.6324, 0.1723, 0.6906], ["Hf", 0.6514, 0.4813, 0.6825], ["O", 0.6921, 0.3589, 0.9577], ["Hf", 0.8383, 0.9879, 0.69], ["Hf", 0.1187, 0.3318, 0.7482], ["O", 0.6494, 0.1667, 0.906], ["O", 0.6323, 0.1757, 0.7575]]}, "structure_after_r2scan": {"lattice_angstrom": [[9.567, 5.524, 0.0], [-9.567, 5.524, 0.0], [0.0, 0.0, 45.309]], "sites_fractional": [["Ga", 0.0017, 0.5012, 0.6179], ["Ga", 0.1657, 0.8343, 0.6193], ["Ga", 0.9985, 0.9999, 0.6193], ["Ga", 0.1686, 0.3324, 0.6192], ["Ga", 0.3361, 0.6665, 0.6209], ["Ga", 0.3347, 0.1648, 0.6182], ["Ga", 0.4975, 0.4979, 0.6183], ["Ga", 0.6655, 0.8329, 0.6216], ["Ga", 0.5006, 0.9993, 0.6177], ["Ga", 0.6676, 0.3325, 0.6175], ["Ga", 0.8317, 0.6656, 0.6177], ["Ga", 0.8314, 0.1638, 0.6199], ["N", 0.1702, 0.6673, 0.6056], ["N", 0.3328, 0.9974, 0.6045], ["N", 0.1657, 0.1658, 0.6048], ["N", 0.3321, 0.4996, 0.6051], ["N", 0.5007, 0.8309, 0.6052], ["N", 0.5004, 0.3332, 0.6043], ["N", 0.6647, 0.6672, 0.6055], ["N", 0.8309, 0.9982, 0.6056], ["N", 0.6688, 0.1667, 0.6044], ["N", 0.8354, 0.5, 0.6041], ["N", 0.9979, 0.834, 0.6048], ["N", 0.9999, 0.332, 0.6058], ["Ga", 0.1681, 0.6672, 0.5624], ["Ga", 0.3331, 0.9995, 0.5618], ["Ga", 0.1663, 0.1665, 0.562], ["Ga", 0.333, 0.5003, 0.5621], ["Ga", 0.5003, 0.8324, 0.5624], ["Ga", 0.4998, 0.3334, 0.5617], ["Ga", 0.6663, 0.6675, 0.5623], ["Ga", 0.8326, 0.9993, 0.5625], ["Ga", 0.6673, 0.1666, 0.5617], ["Ga", 0.8337, 0.5001, 0.5615], ["Ga", 1.0, 0.8339, 0.562], ["Ga", 0.9999, 0.3328, 0.5623], ["N", 0.0, 0.5, 0.5478], ["N", 0.1667, 0.8333, 0.5478], ["N", 0.0, 0.0, 0.5478], ["N", 0.1667, 0.3333, 0.5478], ["N", 0.3333, 0.6667, 0.5478], ["N", 0.3333, 0.1667, 0.5478], ["N", 0.5, 0.5, 0.5478], ["N", 0.6667, 0.8333, 0.5478], ["N", 0.5, 0.0, 0.5478], ["N", 0.6667, 0.3333, 0.5478], ["N", 0.8333, 0.6667, 0.5478], ["N", 0.8333, 0.1667, 0.5478], ["Ga", 0.0, 0.5, 0.5046], ["Ga", 0.1667, 0.8333, 0.5046], ["Ga", 0.0, 0.0, 0.5046], ["Ga", 0.1667, 0.3333, 0.5046], ["Ga", 0.3333, 0.6667, 0.5046], ["Ga", 0.3333, 0.1667, 0.5046], ["Ga", 0.5, 0.5, 0.5046], ["Ga", 0.6667, 0.8333, 0.5046], ["Ga", 0.5, 0.0, 0.5046], ["Ga", 0.6667, 0.3333, 0.5046], ["Ga", 0.8333, 0.6667, 0.5046], ["Ga", 0.8333, 0.1667, 0.5046], ["N", 0.1667, 0.6667, 0.4905], ["N", 0.3333, 1.0, 0.4905], ["N", 0.1667, 0.1667, 0.4905], ["N", 0.3333, 0.5, 0.4905], ["N", 0.5, 0.8333, 0.4905], ["N", 0.5, 0.3333, 0.4905], ["N", 0.6667, 0.6667, 0.4905], ["N", 0.8333, 1.0, 0.4905], ["N", 0.6667, 0.1667, 0.4905], ["N", 0.8333, 0.5, 0.4905], ["N", 0.0, 0.8333, 0.4905], ["N", 1.0, 0.3333, 0.4905], ["Ga", 0.1667, 0.6667, 0.4473], ["Ga", 0.3333, 1.0, 0.4473], ["Ga", 0.1667, 0.1667, 0.4473], ["Ga", 0.3333, 0.5, 0.4473], ["Ga", 0.5, 0.8333, 0.4473], ["Ga", 0.5, 0.3333, 0.4473], ["Ga", 0.6667, 0.6667, 0.4473], ["Ga", 0.8333, 1.0, 0.4473], ["Ga", 0.6667, 0.1667, 0.4473], ["Ga", 0.8333, 0.5, 0.4473], ["Ga", 0.0, 0.8333, 0.4473], ["Ga", 1.0, 0.3333, 0.4473], ["N", 0.0, 0.5, 0.4332], ["N", 0.1667, 0.8333, 0.4332], ["N", 0.0, 0.0, 0.4332], ["N", 0.1667, 0.3333, 0.4332], ["N", 0.3333, 0.6667, 0.4332], ["N", 0.3333, 0.1667, 0.4332], ["N", 0.5, 0.5, 0.4332], ["N", 0.6667, 0.8333, 0.4332], ["N", 0.5, 0.0, 0.4332], ["N", 0.6667, 0.3333, 0.4332], ["N", 0.8333, 0.6667, 0.4332], ["N", 0.8333, 0.1667, 0.4332], ["Ga", 0.0, 0.5, 0.39], ["Ga", 0.1667, 0.8333, 0.39], ["Ga", 0.0, 0.0, 0.39], ["Ga", 0.1667, 0.3333, 0.39], ["Ga", 0.3333, 0.6667, 0.39], ["Ga", 0.3333, 0.1667, 0.39], ["Ga", 0.5, 0.5, 0.39], ["Ga", 0.6667, 0.8333, 0.39], ["Ga", 0.5, 0.0, 0.39], ["Ga", 0.6667, 0.3333, 0.39], ["Ga", 0.8333, 0.6667, 0.39], ["Ga", 0.8333, 0.1667, 0.39], ["N", 0.1667, 0.6667, 0.3758], ["N", 0.3333, 1.0, 0.3758], ["N", 0.1667, 0.1667, 0.3758], ["N", 0.3333, 0.5, 0.3758], ["N", 0.5, 0.8333, 0.3758], ["N", 0.5, 0.3333, 0.3758], ["N", 0.6667, 0.6667, 0.3758], ["N", 0.8333, 1.0, 0.3758], ["N", 0.6667, 0.1667, 0.3758], ["N", 0.8333, 0.5, 0.3758], ["N", 0.0, 0.8333, 0.3758], ["N", 1.0, 0.3333, 0.3758], ["H", 0.3333, 1.0, 0.3533], ["H", 0.1667, 0.1667, 0.3533], ["H", 0.3333, 0.5, 0.3533], ["H", 0.5, 0.8333, 0.3533], ["H", 0.6667, 0.6667, 0.3533], ["H", 0.6667, 0.1667, 0.3533], ["H", 0.8333, 0.5, 0.3533], ["H", 0.0, 0.8333, 0.3533], ["H", 1.0, 0.3333, 0.3533], ["Ga", 0.9996, 0.5004, 0.9989], ["Ga", 0.1706, 0.8486, 0.0015], ["Ga", 0.0036, 0.9988, 0.0041], ["Ga", 0.1649, 0.3395, 0.0014], ["Ga", 0.3337, 0.6701, 0.9988], ["Ga", 0.3195, 0.1481, 0.0007], ["Ga", 0.4951, 0.4999, 0.0006], ["Ga", 0.6678, 0.8322, 0.9997], ["Ga", 0.5069, 0.0045, 0.0003], ["Ga", 0.6717, 0.3364, 0.998], ["Ga", 0.8323, 0.6656, 0.9999], ["Ga", 0.8347, 0.1677, 0.9998], ["N", 0.165, 0.6734, 0.0123], ["N", 0.3418, 0.0005, 0.0167], ["N", 0.1662, 0.17, 0.0141], ["N", 0.3315, 0.503, 0.0154], ["N", 0.5026, 0.8351, 0.0136], ["N", 0.4935, 0.326, 0.0111], ["N", 0.6667, 0.6646, 0.0145], ["N", 0.8364, 0.0006, 0.014], ["N", 0.6721, 0.172, 0.0144], ["N", 0.8339, 0.5017, 0.014], ["N", 0.9959, 0.8304, 0.0154], ["N", 0.9978, 0.3354, 0.015], ["Ga", 0.1664, 0.6671, 0.0563], ["Ga", 0.3352, 0.0001, 0.0586], ["Ga", 0.1675, 0.1684, 0.0579], ["Ga", 0.3334, 0.501, 0.0576], ["Ga", 0.5, 0.8334, 0.0567], ["Ga", 0.4997, 0.3322, 0.056], ["Ga", 0.667, 0.6667, 0.0572], ["Ga", 0.8327, 0.0002, 0.0574], ["Ga", 0.6675, 0.1678, 0.057], ["Ga", 0.8335, 0.4999, 0.0569], ["Ga", 0.9988, 0.8316, 0.0583], ["Ga", 0.999, 0.3337, 0.0574], ["N", 0.0, 0.5, 0.0714], ["N", 0.1667, 0.8333, 0.0714], ["N", 0.0, 0.0, 0.0714], ["N", 0.1667, 0.3333, 0.0714], ["N", 0.3333, 0.6667, 0.0714], ["N", 0.3333, 0.1667, 0.0714], ["N", 0.5, 0.5, 0.0714], ["N", 0.6667, 0.8333, 0.0714], ["N", 0.5, 0.0, 0.0714], ["N", 0.6667, 0.3333, 0.0714], ["N", 0.8333, 0.6667, 0.0714], ["N", 0.8333, 0.1667, 0.0714], ["Ga", 0.0, 0.5, 0.1146], ["Ga", 0.1667, 0.8333, 0.1146], ["Ga", 0.0, 0.0, 0.1146], ["Ga", 0.1667, 0.3333, 0.1146], ["Ga", 0.3333, 0.6667, 0.1146], ["Ga", 0.3333, 0.1667, 0.1146], ["Ga", 0.5, 0.5, 0.1146], ["Ga", 0.6667, 0.8333, 0.1146], ["Ga", 0.5, 0.0, 0.1146], ["Ga", 0.6667, 0.3333, 0.1146], ["Ga", 0.8333, 0.6667, 0.1146], ["Ga", 0.8333, 0.1667, 0.1146], ["N", 0.1667, 0.6667, 0.1288], ["N", 0.3333, 1.0, 0.1288], ["N", 0.1667, 0.1667, 0.1288], ["N", 0.3333, 0.5, 0.1288], ["N", 0.5, 0.8333, 0.1288], ["N", 0.5, 0.3333, 0.1288], ["N", 0.6667, 0.6667, 0.1288], ["N", 0.8333, 1.0, 0.1288], ["N", 0.6667, 0.1667, 0.1288], ["N", 0.8333, 0.5, 0.1288], ["N", 0.0, 0.8333, 0.1288], ["N", 1.0, 0.3333, 0.1288], ["Ga", 0.1667, 0.6667, 0.172], ["Ga", 0.3333, 1.0, 0.172], ["Ga", 0.1667, 0.1667, 0.172], ["Ga", 0.3333, 0.5, 0.172], ["Ga", 0.5, 0.8333, 0.172], ["Ga", 0.5, 0.3333, 0.172], ["Ga", 0.6667, 0.6667, 0.172], ["Ga", 0.8333, 1.0, 0.172], ["Ga", 0.6667, 0.1667, 0.172], ["Ga", 0.8333, 0.5, 0.172], ["Ga", 0.0, 0.8333, 0.172], ["Ga", 1.0, 0.3333, 0.172], ["N", 0.0, 0.5, 0.1861], ["N", 0.1667, 0.8333, 0.1861], ["N", 0.0, 0.0, 0.1861], ["N", 0.1667, 0.3333, 0.1861], ["N", 0.3333, 0.6667, 0.1861], ["N", 0.3333, 0.1667, 0.1861], ["N", 0.5, 0.5, 0.1861], ["N", 0.6667, 0.8333, 0.1861], ["N", 0.5, 0.0, 0.1861], ["N", 0.6667, 0.3333, 0.1861], ["N", 0.8333, 0.6667, 0.1861], ["N", 0.8333, 0.1667, 0.1861], ["Ga", 0.0, 0.5, 0.2293], ["Ga", 0.1667, 0.8333, 0.2293], ["Ga", 0.0, 0.0, 0.2293], ["Ga", 0.1667, 0.3333, 0.2293], ["Ga", 0.3333, 0.6667, 0.2293], ["Ga", 0.3333, 0.1667, 0.2293], ["Ga", 0.5, 0.5, 0.2293], ["Ga", 0.6667, 0.8333, 0.2293], ["Ga", 0.5, 0.0, 0.2293], ["Ga", 0.6667, 0.3333, 0.2293], ["Ga", 0.8333, 0.6667, 0.2293], ["Ga", 0.8333, 0.1667, 0.2293], ["N", 0.1667, 0.6667, 0.2434], ["N", 0.3333, 1.0, 0.2434], ["N", 0.1667, 0.1667, 0.2434], ["N", 0.3333, 0.5, 0.2434], ["N", 0.5, 0.8333, 0.2434], ["N", 0.5, 0.3333, 0.2434], ["N", 0.6667, 0.6667, 0.2434], ["N", 0.8333, 1.0, 0.2434], ["N", 0.6667, 0.1667, 0.2434], ["N", 0.8333, 0.5, 0.2434], ["N", 0.0, 0.8333, 0.2434], ["N", 1.0, 0.3333, 0.2434], ["H", 0.3333, 1.0, 0.2659], ["H", 0.1667, 0.1667, 0.2659], ["H", 0.3333, 0.5, 0.2659], ["H", 0.5, 0.8333, 0.2659], ["H", 0.6667, 0.6667, 0.2659], ["H", 0.6667, 0.1667, 0.2659], ["H", 0.8333, 0.5, 0.2659], ["H", 0.0, 0.8333, 0.2659], ["H", 1.0, 0.3333, 0.2659], ["O", 0.6847, 0.8041, 0.9044], ["O", 0.4914, 0.5366, 0.9616], ["O", 0.1627, 0.4529, 0.7108], ["Hf", 0.0443, 0.9551, 0.7506], ["Er", 0.7758, 0.2923, 0.8645], ["Hf", 0.8723, 0.5385, 0.9289], ["O", 0.5785, 0.3166, 0.7127], ["O", 0.0466, 0.1211, 0.7677], ["Hf", 0.9407, 0.1559, 0.8035], ["O", 0.0037, 0.5015, 0.66], ["O", 0.7552, 0.9941, 0.7958], ["O", 0.1388, 0.3452, 0.7981], ["Hf", 0.1322, 0.7064, 0.7601], ["Hf", 0.5623, 0.6239, 0.8153], ["O", 0.4178, 0.4259, 0.8059], ["O", 0.3322, 0.0649, 0.8462], ["O", 0.6639, 0.3319, 0.6578], ["Hf", 0.5799, 0.9316, 0.8157], ["O", 0.1711, 0.5424, 0.7664], ["O", 0.3194, 0.6592, 0.9592], ["O", 0.5206, 0.0403, 0.961], ["O", 0.507, 0.8954, 0.8946], ["O", 0.8174, 0.6368, 0.6581], ["O", 0.9322, 0.2971, 0.7679], ["Hf", 0.4556, 0.0368, 0.8734], ["O", 0.8408, 0.1688, 0.6614], ["O", 0.8925, 0.1463, 0.9016], ["Er", 0.6915, 0.9922, 0.9247], ["Hf", 0.3625, 0.5118, 0.6911], ["Hf", 0.7801, 0.3606, 0.7508], ["O", 0.7296, 0.6174, 0.826], ["O", 0.0043, 0.1777, 0.7091], ["O", 0.5607, 0.549, 0.7141], ["O", 0.0372, 0.8565, 0.8268], ["O", 0.6883, 0.8371, 0.9599], ["O", 0.8401, 0.1567, 0.9595], ["Hf", 0.3094, 0.5099, 0.9349], ["Hf", 0.9922, 0.6588, 0.6811], ["Hf", 0.0764, 0.1635, 0.8848], ["O", 0.3174, 0.3157, 0.7077], ["O", 0.3666, 0.1712, 0.7577], ["O", 0.574, 0.2851, 0.8701], ["Hf", 0.1386, 0.6277, 0.8737], ["O", 0.1428, 0.0084, 0.7141], ["Er", 0.1563, 0.9121, 0.925], ["O", 0.439, 0.6918, 0.716], ["O", 0.8897, 0.2849, 0.8252], ["O", 0.2882, 0.2799, 0.871], ["O", 0.2763, 0.8155, 0.8584], ["O", 0.6644, 0.4626, 0.7614], ["O", 0.4932, 0.4933, 0.6593], ["O", 0.1836, 0.9832, 0.9714], ["Hf", 0.4904, 0.3926, 0.8861], ["O", 0.6722, 0.8489, 0.663], ["O", 0.0494, 0.6936, 0.9089], ["O", 0.0847, 0.6986, 0.7192], ["Hf", 0.4221, 0.0257, 0.7549], ["O", 0.0609, 0.007, 0.9058], ["O", 0.8144, 0.5803, 0.7115], ["O", 0.3311, 0.4449, 0.753], ["O", 0.3633, 0.6675, 0.6617], ["O", 0.2852, 0.6198, 0.8989], ["Hf", 0.9969, 0.3365, 0.684], ["O", 0.6234, 0.0762, 0.8473], ["Hf", 0.6631, 0.6653, 0.9355], ["Hf", 0.0453, 0.4685, 0.8073], ["Hf", 0.236, 0.9077, 0.8198], ["Hf", 0.5363, 0.1916, 0.9343], ["O", 0.4447, 0.724, 0.8015], ["O", 0.3625, 0.0359, 0.9117], ["O", 0.4401, 0.3015, 0.9243], ["O", 0.9169, 0.4133, 0.9026], ["Hf", 0.9766, 0.3092, 0.9327], ["Hf", 0.9158, 0.6648, 0.8141], ["O", 0.4504, 0.5385, 0.8551], ["O", 0.608, 0.8023, 0.8438], ["O", 0.1723, 0.3368, 0.6607], ["O", 0.1536, 0.3539, 0.9616], ["Hf", 0.7406, 0.6635, 0.7428], ["O", 0.1467, 0.3461, 0.9085], ["O", 0.1303, 0.8116, 0.6585], ["O", 0.9794, 0.4771, 0.9584], ["O", 0.3385, 0.8016, 0.7544], ["O", 0.6783, 0.9995, 0.707], ["O", 0.482, 0.5616, 0.9093], ["O", 0.5179, 0.0002, 0.6574], ["O", 0.434, 0.9739, 0.7989], ["Hf", 0.4618, 0.361, 0.7442], ["O", 0.918, 0.519, 0.7809], ["O", 0.4427, 0.9862, 0.712], ["O", 0.1919, 0.9156, 0.7714], ["O", 0.9508, 0.5392, 0.8454], ["O", 0.135, 0.6946, 0.807], ["Hf", 0.265, 0.3767, 0.8345], ["O", 0.9935, 0.0172, 0.6603], ["Hf", 0.1821, 0.1499, 0.6835], ["Hf", 0.4934, 0.8571, 0.6879], ["Hf", 0.5024, 0.7234, 0.8813], ["O", 0.3201, 0.1532, 0.6577], ["O", 0.1763, 0.5016, 0.8444], ["Hf", 0.3933, 0.6521, 0.7601], ["O", 0.8534, 0.867, 0.7242], ["O", 0.7103, 0.5378, 0.9083], ["O", 0.0526, 0.1666, 0.8407], ["O", 0.8408, 0.673, 0.9583], ["O", 0.5949, 0.6691, 0.7691], ["O", 0.8481, 0.3351, 0.7109], ["O", 0.9188, 0.7518, 0.7693], ["Er", 0.6311, 0.1705, 0.6911], ["Hf", 0.6478, 0.4778, 0.6823], ["O", 0.6921, 0.3588, 0.9574], ["Hf", 0.8348, 0.9853, 0.6906], ["Hf", 0.117, 0.3301, 0.7488], ["O", 0.6528, 0.1637, 0.9062], ["O", 0.6288, 0.1725, 0.7569]]}, "definitions": "The barrier for holes is the channel's valence edge less the insulator's, and that for electrons is the insulator's conduction edge less the channel's. By our own rule, the glass's valence edge passes over one filled level for every 20 anions, which in oxides usually puts it 0.2 to 0.7 eV under the highest, and with nitrogen can put it further. Its conduction edge passes over up to as many empty levels that are spread over fewer than ten atoms.", "run_times": ["r²SCAN and HSE06 on the channel's crystal in our DFT code (4 atoms): 11 s on 16 vCPUs (Intel Xeon).", "melt, quench and vibrations of the glass with PET-MAD, 6 runs (103 atoms): 1,896 to 2,025 s each on 4 vCPUs (AMD EPYC).", "r²SCAN relaxation of the glass in our DFT code, 6 runs (103 atoms): 362 to 1,810 s each on 16 vCPUs (Intel Xeon).", "levels of the glass in our DFT code, once with HSE06 and twice with dielectric-dependent PBE0, 6 runs (103 atoms): 726 to 2,652 s each on 16 vCPUs (Intel Xeon).", "melt and quench of the insulator on the channel with PET-MAD, 10 runs (283 atoms): 1,047 to 1,320 s each on 16 vCPUs (AMD EPYC, Intel Xeon).", "r²SCAN relaxation of the stack in our DFT code, 10 runs (373 atoms): 425 to 1,900 s each on 16 vCPUs (AMD EPYC, Intel Xeon)."]}